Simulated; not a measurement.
{"material": "amorphous Lu₀.₇Si₀.₃O₁.₆₅ on InGaAs₂", "family": "amorphous insulators on silicon, germanium and other cubic channels", "design": {"channel": "InGaAs2", "host": "Lu", "guest": "Si", "share": 0.3, "nitrogen": 0}, "what": "one periodic stack of amorphous Lu₀.₇Si₀.₃O₁.₆₅ and InGaAs₂(001), with two interfaces", "formula": "Ga24In24Lu38As40O101Si16", "method": "A stack is periodic, with two abrupt interfaces on InGaAs₂(001), and has no native oxide, interlayer, hydrogen or fixed charge. Both of the channel's faces end in Ga and In. The insulator has just enough extra anions to take the electrons of the faces' cut bonds. The channel is an unstrained, ordered cell of eight atoms, and not a random alloy. The insulator was melted and quenched between the faces by the learned potential PET-MAD, with every mass set to 25 u, under restraints that keep the channel whole, its back bonds free of anions, the anions apart and the film unpolarised. Then r²SCAN relaxed it for up to about eight steps at one k-point, with the channel's inner planes held, and lined up the two sides by the potentials at their atoms. The insulator's edges are medians over 6 cells of the glass alone, which PET-MAD quenched and r²SCAN relaxed. They are from PBE0 with 1/ε∞ of exact exchange, in one snapshot of PET-MAD's zero-point and 300 K vibrations. The channel's edges are HSE06's at r²SCAN's lattice, with the valence edge raised as spin–orbit coupling raises r²SCAN's. The code is our DFT code, but for the channel's lattice and spin–orbit shift and the glass's ε∞, which are VASP's.", "check_against_measurements": {"summary": "This method failed its check, against internal photoemission from one group on 12 channels and photoemission from seven groups on silicon. Between channels, a change in the insulator's conduction edge over the channel's valence edge was 0.68 eV off (root mean square), where 0.5 was allowed and predicting no change gives 0.70. A change of insulator was 0.69 eV off for electrons, against 0.64, and 0.87 for holes, against 0.92. Without silica, both were about twice as far off as predicting no change. Against internal photoemission, the conduction edges of insulators other than silica lay 0.5 eV too low on silicon, on average, and 0.5 eV too high on germanium. Barriers for holes were 0.7 eV too high on average, and Al₂O₃'s and HfO₂'s on silicon 0.9 to 2.3 eV too high. Nine of the alloy channels weren't compared, SiGe among them. The channel's gap, which the barrier for electrons subtracts, is unchecked, as are the density, the permittivity and the bonds.", "properties": {}}, "caveats": ["The potential feels no long-range field, and it sets where the ions near the interface end up, and so the interface's dipole. Melting eight pairs again in r²SCAN moved their mean barriers by up to 0.7 eV, and the standard errors leave that out.", "A stack has a gap if r²SCAN gives it over 0.3 eV at its one k-point. The others are averaged in, and the mean is unsound if they are the majority.", "By our own rule, a cell is partly crystallised if its cations' strongest Bragg peak is over half a perfect crystal's. Glassy ones have 0.15 to 0.4 of it, and some lie between.", "The hybrid's gaps of these glasses can miss those of real films by about 2 eV either way. Silica's is 9.9 eV against a measured 8.9 (Afanas'ev and Stesmans, 2000)."], "this_stack": {"electron_barrier_ev": 2.915, "hole_barrier_ev": 3.152, "r2scan_gap_at_one_k_point_ev": 1.488}, "mean_of_all_stacks": {"electron_barrier_ev": 3.124, "hole_barrier_ev": 2.944, "percent_with_a_gap": 100.0}, "partly_crystallised": false, "strongest_bragg_peak_of_the_cations": 0.234, "mean_atom_of_the_channel_faces": {"bonds_to_insulator_anions": 2.125, "bonds_to_insulator_cations": 0.125, "bonds_along_the_face": 0.0, "share_with_under_four_bonds": 0.0}, "largest_force_left_ev_angstrom": 0.027, "quench_ps": 13.8, "structure_from_learned_potential": {"lattice_angstrom": [[11.782, 0.0, 0.0], [0.0, 11.782, 0.0], [0.0, 0.0, 32.126]], "sites_fractional": [["Ga", 0.9872, 0.0076, 0.4586], ["In", 0.2319, 0.2286, 0.4585], ["Ga", 0.0243, 0.4988, 0.4474], ["In", 0.2781, 0.7897, 0.4667], ["Ga", 0.5008, 0.99, 0.4571], ["In", 0.6879, 0.2108, 0.4565], ["Ga", 0.4528, 0.4405, 0.456], ["In", 0.7842, 0.7839, 0.4561], ["As", 0.1218, 0.3595, 0.4066], ["As", 0.3838, 0.1197, 0.4129], ["As", 0.1166, 0.8776, 0.418], ["As", 0.3863, 0.6272, 0.4204], ["As", 0.5983, 0.363, 0.4079], ["As", 0.8743, 0.1354, 0.4135], ["As", 0.6163, 0.8665, 0.4114], ["As", 0.8861, 0.6249, 0.4125], ["Ga", 0.9925, 0.2454, 0.3646], ["In", 0.2469, 0.9968, 0.3672], ["Ga", 0.0031, 0.7513, 0.3676], ["In", 0.2565, 0.5062, 0.368], ["Ga", 0.4896, 0.2401, 0.3632], ["In", 0.7488, 0.9995, 0.367], ["Ga", 0.4994, 0.7438, 0.3676], ["In", 0.7456, 0.4976, 0.3673], ["As", 0.1151, 0.125, 0.3209], ["As", 0.385, 0.375, 0.3209], ["As", 0.1151, 0.625, 0.3209], ["As", 0.385, 0.875, 0.3209], ["As", 0.6151, 0.125, 0.3209], ["As", 0.885, 0.375, 0.3209], ["As", 0.6151, 0.625, 0.3209], ["As", 0.885, 0.875, 0.3209], ["Ga", 0.0, 0.0, 0.275], ["In", 0.25, 0.25, 0.275], ["Ga", 0.0, 0.5, 0.275], ["In", 0.25, 0.75, 0.275], ["Ga", 0.5, 0.0, 0.275], ["In", 0.75, 0.25, 0.275], ["Ga", 0.5, 0.5, 0.275], ["In", 0.75, 0.75, 0.275], ["As", 0.1151, 0.375, 0.2292], ["As", 0.385, 0.125, 0.2292], ["As", 0.1151, 0.875, 0.2292], ["As", 0.385, 0.625, 0.2292], ["As", 0.6151, 0.375, 0.2292], ["As", 0.885, 0.125, 0.2292], ["As", 0.6151, 0.875, 0.2292], ["As", 0.885, 0.625, 0.2292], ["Ga", 0.0, 0.25, 0.1834], ["In", 0.25, 0.0, 0.1834], ["Ga", 0.0, 0.75, 0.1834], ["In", 0.25, 0.5, 0.1834], ["Ga", 0.5, 0.25, 0.1834], ["In", 0.75, 0.0, 0.1834], ["Ga", 0.5, 0.75, 0.1834], ["In", 0.75, 0.5, 0.1834], ["As", 0.1151, 0.125, 0.1375], ["As", 0.385, 0.375, 0.1375], ["As", 0.1151, 0.625, 0.1375], ["As", 0.385, 0.875, 0.1375], ["As", 0.6151, 0.125, 0.1375], ["As", 0.885, 0.375, 0.1375], ["As", 0.6151, 0.625, 0.1375], ["As", 0.885, 0.875, 0.1375], ["Ga", 0.0024, 0.0008, 0.0882], ["In", 0.2482, 0.2486, 0.0901], ["Ga", 0.0011, 0.5012, 0.0934], ["In", 0.2473, 0.7511, 0.0891], ["Ga", 0.491, 0.0129, 0.0932], ["In", 0.7518, 0.2497, 0.0918], ["Ga", 0.4995, 0.5029, 0.0919], ["In", 0.7473, 0.7548, 0.0916], ["As", 0.1068, 0.375, 0.0463], ["As", 0.3962, 0.1448, 0.0416], ["As", 0.1286, 0.8867, 0.0387], ["As", 0.3787, 0.6127, 0.0441], ["As", 0.6287, 0.3885, 0.0466], ["As", 0.8841, 0.1338, 0.0416], ["As", 0.6079, 0.8912, 0.051], ["As", 0.8926, 0.6296, 0.049], ["Ga", 0.9802, 0.2772, 0.9953], ["In", 0.2941, 0.9983, 0.9931], ["Ga", 0.0236, 0.7327, 0.0022], ["In", 0.2608, 0.4614, 0.9978], ["Ga", 0.521, 0.2899, 0.9933], ["In", 0.7128, 0.0405, 0.0033], ["Ga", 0.494, 0.7581, 0.009], ["In", 0.7818, 0.4927, 0.0005], ["Si", 0.6467, 0.6472, 0.7672], ["Lu", 0.3951, 0.7541, 0.6711], ["O", 0.9013, 0.7026, 0.6546], ["O", 0.9548, 0.3171, 0.8674], ["O", 0.6156, 0.6902, 0.9838], ["O", 0.917, 0.5792, 0.8522], ["O", 0.7176, 0.8841, 0.6707], ["Lu", 0.4082, 0.2869, 0.7817], ["Lu", 0.1711, 0.003, 0.6529], ["O", 0.2241, 0.8318, 0.6549], ["Lu", 0.9794, 0.5675, 0.5314], ["Lu", 0.0458, 0.9827, 0.8291], ["O", 0.7371, 0.5055, 0.6646], ["O", 0.1602, 0.6971, 0.9051], ["Lu", 0.8837, 0.1273, 0.5997], ["O", 0.3347, 0.0921, 0.6683], ["Si", 0.2013, 0.2182, 0.9383], ["Lu", 0.6762, 0.4361, 0.5273], ["O", 0.756, 0.5581, 0.9415], ["O", 0.0556, 0.0681, 0.6115], ["O", 0.4688, 0.92, 0.6463], ["O", 0.4052, 0.9042, 0.491], ["Lu", 0.5587, 0.5774, 0.9329], ["O", 0.9387, 0.0788, 0.8714], ["Lu", 0.2509, 0.4716, 0.7172], ["O", 0.4153, 0.8689, 0.9762], ["Lu", 0.2532, 0.5465, 0.5192], ["Lu", 0.9378, 0.248, 0.5075], ["O", 0.2335, 0.2766, 0.7892], ["Si", 0.4632, 0.8542, 0.9248], ["O", 0.5143, 0.6096, 0.6615], ["O", 0.6695, 0.6976, 0.7225], ["O", 0.5985, 0.8383, 0.9098], ["Lu", 0.1964, 0.7634, 0.5915], ["Lu", 0.3434, 0.0504, 0.8756], ["O", 0.5779, 0.6038, 0.5319], ["Si", 0.9933, 0.4967, 0.7438], ["O", 0.6869, 0.1901, 0.6137], ["O", 0.0268, 0.189, 0.812], ["O", 0.0197, 0.5378, 0.9216], ["O", 0.4996, 0.4027, 0.9536], ["Lu", 0.568, 0.5025, 0.8334], ["O", 0.9426, 0.4892, 0.6971], ["O", 0.8742, 0.3645, 0.9681], ["O", 0.1257, 0.4961, 0.5602], ["O", 0.4771, 0.0055, 0.9254], ["Lu", 0.0898, 0.2172, 0.7525], ["O", 0.3989, 0.9222, 0.7226], ["Si", 0.6908, 0.6766, 0.546], ["O", 0.1357, 0.6283, 0.985], ["O", 0.3005, 0.7462, 0.8152], ["O", 0.9372, 0.7587, 0.9563], ["O", 0.3817, 0.7305, 0.6017], ["O", 0.6092, 0.513, 0.7635], ["O", 0.4752, 0.2282, 0.5923], ["Si", 0.5491, 0.1223, 0.9211], ["Lu", 0.4948, 0.5814, 0.5938], ["O", 0.2793, 0.6455, 0.7057], ["O", 0.6515, 0.1114, 0.8884], ["O", 0.7923, 0.1898, 0.8254], ["Lu", 0.8709, 0.4486, 0.9047], ["Si", 0.5899, 0.2864, 0.6124], ["O", 0.7933, 0.5846, 0.537], ["O", 0.2439, 0.9488, 0.5789], ["O", 0.8464, 0.1007, 0.6708], ["Lu", 0.6611, 0.7773, 0.8494], ["O", 0.8538, 0.1116, 0.5346], ["O", 0.9748, 0.9821, 0.7662], ["O", 0.3663, 0.4777, 0.5666], ["O", 0.5706, 0.959, 0.5664], ["O", 0.1455, 0.0632, 0.7199], ["O", 0.2194, 0.0039, 0.8269], ["O", 0.1134, 0.6339, 0.6398], ["Si", 0.9846, 0.6434, 0.6222], ["O", 0.8155, 0.8037, 0.8867], ["O", 0.2448, 0.2515, 0.5925], ["Lu", 0.5707, 0.4685, 0.6992], ["Lu", 0.9739, 0.7163, 0.8909], ["Lu", 0.7863, 0.9895, 0.8896], ["O", 0.2423, 0.0836, 0.9371], ["Lu", 0.1316, 0.3539, 0.8391], ["O", 0.2691, 0.7301, 0.5288], ["O", 0.0729, 0.2265, 0.954], ["O", 0.2206, 0.3764, 0.6634], ["O", 0.1018, 0.5995, 0.4824], ["Lu", 0.7526, 0.7707, 0.9493], ["O", 0.5248, 0.373, 0.501], ["O", 0.7635, 0.6488, 0.7975], ["O", 0.5973, 0.1644, 0.9674], ["O", 0.0068, 0.7045, 0.5775], ["O", 0.4518, 0.0341, 0.8205], ["O", 0.311, 0.4034, 0.4799], ["O", 0.9309, 0.2439, 0.726], ["Lu", 0.7365, 0.9752, 0.5314], ["Si", 0.8401, 0.2274, 0.6909], ["O", 0.3683, 0.8678, 0.8863], ["O", 0.2488, 0.5049, 0.9332], ["O", 0.2186, 0.2654, 0.8892], ["Si", 0.8621, 0.4574, 0.6582], ["O", 0.7091, 0.0504, 0.7462], ["O", 0.5299, 0.3325, 0.656], ["O", 0.0716, 0.1157, 0.4899], ["Lu", 0.1368, 0.6855, 0.8055], ["O", 0.1742, 0.5259, 0.8326], ["Lu", 0.3894, 0.3085, 0.5418], ["O", 0.4363, 0.7109, 0.9297], ["O", 0.5559, 0.7048, 0.7983], ["O", 0.8984, 0.4781, 0.7788], ["Lu", 0.1142, 0.3726, 0.6059], ["O", 0.6629, 0.6982, 0.5949], ["O", 0.0565, 0.6201, 0.7471], ["O", 0.7926, 0.9747, 0.5938], ["O", 0.6183, 0.4044, 0.5874], ["O", 0.2895, 0.1779, 0.515], ["O", 0.2915, 0.2968, 0.9646], ["O", 0.9548, 0.4253, 0.4914], ["O", 0.0154, 0.2597, 0.567], ["O", 0.7076, 0.2492, 0.7054], ["O", 0.9359, 0.5069, 0.6169], ["O", 0.7639, 0.3016, 0.5028], ["Lu", 0.3394, 0.9081, 0.7905], ["Si", 0.9161, 0.1995, 0.8442], ["Lu", 0.719, 0.7069, 0.6593], ["Lu", 0.3262, 0.6794, 0.8776], ["O", 0.8686, 0.3184, 0.6519], ["O", 0.02, 0.8999, 0.6933], ["Lu", 0.3558, 0.2627, 0.6457], ["Si", 0.0786, 0.9497, 0.7359], ["O", 0.7139, 0.7873, 0.5176], ["O", 0.4509, 0.2002, 0.9012], ["O", 0.4678, 0.3515, 0.8353], ["Si", 0.1399, 0.5895, 0.9361], ["Lu", 0.6412, 0.0017, 0.6257], ["O", 0.4089, 0.3996, 0.7283], ["Lu", 0.4118, 0.8867, 0.5598], ["Si", 0.4347, 0.0041, 0.6846], ["O", 0.7695, 0.9522, 0.9539], ["O", 0.6195, 0.0659, 0.4831], ["Si", 0.8289, 0.536, 0.8175], ["O", 0.7101, 0.9443, 0.8312], ["O", 0.5525, 0.195, 0.7616], ["O", 0.637, 0.6183, 0.8771], ["Si", 0.6301, 0.146, 0.7254], ["O", 0.0955, 0.4057, 0.7476], ["O", 0.1609, 0.8503, 0.7538], ["O", 0.4345, 0.532, 0.8794], ["Lu", 0.1579, 0.1149, 0.5563], ["Lu", 0.8313, 0.9578, 0.711], ["O", 0.8749, 0.9182, 0.4818], ["Lu", 0.634, 0.0969, 0.8176], ["O", 0.5496, 0.0874, 0.6886], ["Lu", 0.1198, 0.7303, 0.6968], ["Lu", 0.382, 0.3699, 0.9019], ["O", 0.7473, 0.447, 0.8408], ["O", 0.0397, 0.8075, 0.8392]]}, "structure_after_r2scan": {"lattice_angstrom": [[11.782, 0.0, 0.0], [0.0, 11.782, 0.0], [0.0, 0.0, 32.126]], "sites_fractional": [["Ga", 0.9895, 0.0114, 0.4593], ["In", 0.2338, 0.2286, 0.4599], ["Ga", 0.0251, 0.4996, 0.446], ["In", 0.282, 0.7933, 0.4677], ["Ga", 0.5028, 0.9915, 0.4596], ["In", 0.6916, 0.2108, 0.4572], ["Ga", 0.4551, 0.4389, 0.4566], ["In", 0.7858, 0.7884, 0.4575], ["As", 0.1232, 0.3581, 0.4067], ["As", 0.3856, 0.1208, 0.4142], ["As", 0.1181, 0.8784, 0.4191], ["As", 0.388, 0.6281, 0.4213], ["As", 0.5992, 0.3619, 0.4085], ["As", 0.8754, 0.1356, 0.4133], ["As", 0.6162, 0.8669, 0.4128], ["As", 0.8854, 0.628, 0.413], ["Ga", 0.9931, 0.2458, 0.3647], ["In", 0.248, 0.9978, 0.368], ["Ga", 0.0038, 0.7526, 0.3679], ["In", 0.2574, 0.5071, 0.3687], ["Ga", 0.4902, 0.2403, 0.3636], ["In", 0.7484, 0.999, 0.3675], ["Ga", 0.4998, 0.744, 0.368], ["In", 0.7457, 0.4981, 0.3681], ["As", 0.1151, 0.125, 0.3209], ["As", 0.385, 0.375, 0.3209], ["As", 0.1151, 0.625, 0.3209], ["As", 0.385, 0.875, 0.3209], ["As", 0.6151, 0.125, 0.3209], ["As", 0.885, 0.375, 0.3209], ["As", 0.6151, 0.625, 0.3209], ["As", 0.885, 0.875, 0.3209], ["Ga", 0.0, 0.0, 0.275], ["In", 0.25, 0.25, 0.275], ["Ga", 0.0, 0.5, 0.275], ["In", 0.25, 0.75, 0.275], ["Ga", 0.5, 0.0, 0.275], ["In", 0.75, 0.25, 0.275], ["Ga", 0.5, 0.5, 0.275], ["In", 0.75, 0.75, 0.275], ["As", 0.1151, 0.375, 0.2292], ["As", 0.385, 0.125, 0.2292], ["As", 0.1151, 0.875, 0.2292], ["As", 0.385, 0.625, 0.2292], ["As", 0.6151, 0.375, 0.2292], ["As", 0.885, 0.125, 0.2292], ["As", 0.6151, 0.875, 0.2292], ["As", 0.885, 0.625, 0.2292], ["Ga", 0.0, 0.25, 0.1834], ["In", 0.25, 0.0, 0.1834], ["Ga", 0.0, 0.75, 0.1834], ["In", 0.25, 0.5, 0.1834], ["Ga", 0.5, 0.25, 0.1834], ["In", 0.75, 0.0, 0.1834], ["Ga", 0.5, 0.75, 0.1834], ["In", 0.75, 0.5, 0.1834], ["As", 0.1151, 0.125, 0.1375], ["As", 0.385, 0.375, 0.1375], ["As", 0.1151, 0.625, 0.1375], ["As", 0.385, 0.875, 0.1375], ["As", 0.6151, 0.125, 0.1375], ["As", 0.885, 0.375, 0.1375], ["As", 0.6151, 0.625, 0.1375], ["As", 0.885, 0.875, 0.1375], ["Ga", 0.0035, 0.9988, 0.0882], ["In", 0.2489, 0.2472, 0.0899], ["Ga", 0.0018, 0.4995, 0.0928], ["In", 0.2477, 0.7498, 0.0889], ["Ga", 0.4931, 0.0108, 0.0925], ["In", 0.7539, 0.248, 0.0919], ["Ga", 0.5015, 0.5002, 0.0921], ["In", 0.7485, 0.7532, 0.0917], ["As", 0.1058, 0.3705, 0.0461], ["As", 0.3961, 0.1415, 0.0414], ["As", 0.1283, 0.8837, 0.0382], ["As", 0.3767, 0.6055, 0.0452], ["As", 0.6302, 0.3862, 0.0472], ["As", 0.8862, 0.1311, 0.0423], ["As", 0.6086, 0.8857, 0.0509], ["As", 0.8904, 0.6263, 0.0487], ["Ga", 0.9799, 0.2735, 0.9945], ["In", 0.2946, 0.9941, 0.9924], ["Ga", 0.0239, 0.7265, 0.0025], ["In", 0.2627, 0.4531, 0.9977], ["Ga", 0.521, 0.2823, 0.9957], ["In", 0.7154, 0.0356, 0.0044], ["Ga", 0.4964, 0.7449, 0.0105], ["In", 0.7787, 0.491, 0.9993], ["Si", 0.6211, 0.6632, 0.7686], ["Lu", 0.3882, 0.7492, 0.6716], ["O", 0.914, 0.6932, 0.6583], ["O", 0.9659, 0.3133, 0.8677], ["O", 0.6209, 0.6762, 0.9868], ["O", 0.9017, 0.5771, 0.8514], ["O", 0.7271, 0.8764, 0.6748], ["Lu", 0.4091, 0.282, 0.7787], ["Lu", 0.1826, 0.9993, 0.6507], ["O", 0.2195, 0.8231, 0.655], ["Lu", 0.9821, 0.5776, 0.5284], ["Lu", 0.0701, 0.9762, 0.8302], ["O", 0.7395, 0.5036, 0.667], ["O", 0.1578, 0.6919, 0.9083], ["Lu", 0.8881, 0.1313, 0.6011], ["O", 0.3439, 0.093, 0.6698], ["Si", 0.1963, 0.2086, 0.9369], ["Lu", 0.6786, 0.4382, 0.5281], ["O", 0.7505, 0.5481, 0.9388], ["O", 0.0594, 0.073, 0.6145], ["O", 0.4709, 0.917, 0.6461], ["O", 0.4085, 0.9055, 0.4942], ["Lu", 0.5592, 0.5689, 0.9334], ["O", 0.9636, 0.0715, 0.8747], ["Lu", 0.2412, 0.4637, 0.7225], ["O", 0.4157, 0.8615, 0.9805], ["Lu", 0.2537, 0.5469, 0.517], ["Lu", 0.9415, 0.2528, 0.5085], ["O", 0.2362, 0.2731, 0.7829], ["Si", 0.4629, 0.844, 0.9299], ["O", 0.5032, 0.6053, 0.6602], ["O", 0.655, 0.6699, 0.7205], ["O", 0.5974, 0.827, 0.9153], ["Lu", 0.1967, 0.7598, 0.5906], ["Lu", 0.3545, 0.0356, 0.8763], ["O", 0.5808, 0.6086, 0.5333], ["Si", 0.9841, 0.4898, 0.746], ["O", 0.6857, 0.1896, 0.616], ["O", 0.0384, 0.1808, 0.8134], ["O", 0.0145, 0.5329, 0.9208], ["O", 0.4949, 0.3948, 0.9565], ["Lu", 0.5576, 0.486, 0.8358], ["O", 0.9475, 0.4741, 0.6977], ["O", 0.8733, 0.361, 0.9679], ["O", 0.1245, 0.502, 0.5583], ["O", 0.48, 0.9969, 0.9301], ["Lu", 0.0881, 0.2007, 0.7518], ["O", 0.404, 0.915, 0.7223], ["Si", 0.6949, 0.6792, 0.5475], ["O", 0.1298, 0.6153, 0.9868], ["O", 0.3136, 0.7323, 0.8188], ["O", 0.9395, 0.7508, 0.9561], ["O", 0.3818, 0.7319, 0.6015], ["O", 0.5573, 0.5384, 0.7709], ["O", 0.4748, 0.234, 0.5956], ["Si", 0.5548, 0.1115, 0.9236], ["Lu", 0.4928, 0.5823, 0.5934], ["O", 0.2746, 0.6366, 0.7074], ["O", 0.6601, 0.097, 0.8924], ["O", 0.8055, 0.1769, 0.833], ["Lu", 0.8697, 0.4403, 0.9032], ["Si", 0.5919, 0.2891, 0.6149], ["O", 0.7964, 0.587, 0.5377], ["O", 0.2463, 0.9522, 0.5827], ["O", 0.8361, 0.0952, 0.6705], ["Lu", 0.6548, 0.7846, 0.8517], ["O", 0.8532, 0.12, 0.5364], ["O", 0.9952, 0.9855, 0.7681], ["O", 0.363, 0.4807, 0.5671], ["O", 0.5773, 0.9626, 0.569], ["O", 0.1569, 0.0509, 0.7181], ["O", 0.2447, 0.9887, 0.825], ["O", 0.1185, 0.6192, 0.6381], ["Si", 0.988, 0.6336, 0.6224], ["O", 0.8132, 0.797, 0.889], ["O", 0.2489, 0.2575, 0.5948], ["Lu", 0.5656, 0.4821, 0.7015], ["Lu", 0.9729, 0.7098, 0.8895], ["Lu", 0.8063, 0.987, 0.8918], ["O", 0.2423, 0.0751, 0.9356], ["Lu", 0.1362, 0.352, 0.8349], ["O", 0.2641, 0.7302, 0.5286], ["O", 0.0686, 0.2131, 0.954], ["O", 0.2129, 0.3719, 0.6676], ["O", 0.1057, 0.6029, 0.4794], ["Lu", 0.7545, 0.7672, 0.9516], ["O", 0.526, 0.3761, 0.5027], ["O", 0.7356, 0.649, 0.7999], ["O", 0.6011, 0.1586, 0.9696], ["O", 0.0043, 0.703, 0.5792], ["O", 0.4801, 0.0017, 0.8278], ["O", 0.3125, 0.4009, 0.4799], ["O", 0.9303, 0.2287, 0.7255], ["Lu", 0.7402, 0.9794, 0.5328], ["Si", 0.8348, 0.2212, 0.6915], ["O", 0.368, 0.8565, 0.892], ["O", 0.2429, 0.4966, 0.9338], ["O", 0.2155, 0.2582, 0.8884], ["Si", 0.8621, 0.4505, 0.6594], ["O", 0.7178, 0.0464, 0.7498], ["O", 0.5354, 0.3381, 0.6586], ["O", 0.0737, 0.1189, 0.4913], ["Lu", 0.1483, 0.6856, 0.8031], ["O", 0.1759, 0.5248, 0.8313], ["Lu", 0.3911, 0.3102, 0.5439], ["O", 0.4343, 0.7, 0.936], ["O", 0.5528, 0.7664, 0.7902], ["O", 0.8738, 0.4888, 0.7753], ["Lu", 0.12, 0.3815, 0.6064], ["O", 0.6701, 0.6982, 0.597], ["O", 0.0556, 0.6089, 0.7476], ["O", 0.8, 0.976, 0.595], ["O", 0.622, 0.4045, 0.5884], ["O", 0.2921, 0.1793, 0.517], ["O", 0.2848, 0.2866, 0.9643], ["O", 0.9588, 0.4296, 0.4916], ["O", 0.0212, 0.2633, 0.5686], ["O", 0.7064, 0.2443, 0.7096], ["O", 0.9342, 0.5002, 0.6179], ["O", 0.7674, 0.3078, 0.5016], ["Lu", 0.3815, 0.8826, 0.7921], ["Si", 0.9332, 0.1897, 0.8475], ["Lu", 0.7285, 0.7027, 0.6605], ["Lu", 0.3252, 0.6686, 0.8822], ["O", 0.8624, 0.3117, 0.6528], ["O", 0.0182, 0.8908, 0.6958], ["Lu", 0.3591, 0.2692, 0.6499], ["Si", 0.09, 0.9396, 0.7358], ["O", 0.718, 0.7909, 0.5195], ["O", 0.4589, 0.1898, 0.9022], ["O", 0.4514, 0.3396, 0.8357], ["Si", 0.1342, 0.5815, 0.9374], ["Lu", 0.6519, 0.9995, 0.6284], ["O", 0.4056, 0.3937, 0.7258], ["Lu", 0.418, 0.8925, 0.5636], ["Si", 0.4402, 0.9999, 0.685], ["O", 0.7789, 0.947, 0.9561], ["O", 0.6215, 0.0681, 0.4852], ["Si", 0.8111, 0.5378, 0.817], ["O", 0.7336, 0.94, 0.8336], ["O", 0.552, 0.1791, 0.7655], ["O", 0.6155, 0.6208, 0.8734], ["Si", 0.6337, 0.1373, 0.7288], ["O", 0.0783, 0.3946, 0.757], ["O", 0.1647, 0.8334, 0.7526], ["O", 0.4302, 0.5174, 0.8838], ["Lu", 0.1597, 0.1221, 0.5586], ["Lu", 0.8419, 0.9573, 0.7129], ["O", 0.8776, 0.9222, 0.483], ["Lu", 0.6476, 0.0858, 0.8205], ["O", 0.5574, 0.0779, 0.6913], ["Lu", 0.1106, 0.7193, 0.6959], ["Lu", 0.3781, 0.3552, 0.9041], ["O", 0.7365, 0.4407, 0.8396], ["O", 0.0486, 0.801, 0.8392]]}, "definitions": "The barrier for holes is the channel's valence edge less the insulator's, and that for electrons is the insulator's conduction edge less the channel's. By our own rule, the glass's valence edge passes over one filled level for every 20 anions, which in oxides usually puts it 0.2 to 0.7 eV under the highest, and with nitrogen can put it further. Its conduction edge passes over up to as many empty levels that are spread over fewer than ten atoms.", "run_times": ["r²SCAN and HSE06 on the channel's crystal in our DFT code (8 atoms): 279 s on 16 vCPUs (AMD EPYC).", "melt, quench and vibrations of the glass with PET-MAD, 6 runs (106 atoms): 915 to 2,769 s each on 4 vCPUs (AMD EPYC, Intel Xeon).", "r²SCAN relaxation of the glass in our DFT code, 6 runs (106 atoms): 252 to 762 s each on 16 vCPUs (AMD EPYC, Intel Xeon).", "levels of the glass in our DFT code, once with HSE06 and twice with dielectric-dependent PBE0, 6 runs (106 atoms): 599 to 794 s each on 16 vCPUs (Intel Xeon).", "melt and quench of the insulator on the channel with PET-MAD, 10 runs (243 atoms): 1,129 to 1,795 s each on 16 vCPUs (AMD EPYC).", "r²SCAN relaxation of the stack in our DFT code, 10 runs (243 atoms): 319 to 758 s each on 16 vCPUs (AMD EPYC, Intel Xeon)."]}